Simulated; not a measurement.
{"formula": "Th2CoC", "space_group": "Cmcm", "property": "orbital make-up of the electronic states", "method": {"name": "r²SCAN, with Löwdin's projections of the states", "program": "our DFT code", "known_error": "In our tests on 61 crystals, our DFT code and VASP agreed within 0.05 eV on a centre and 1 point on a share nine times in ten, but another choice of orbitals often changes a share by 10 to 60% of itself, and typically moves a centre by 0.1 eV, or by 0.3 for an early metal's d and 0.7 for a metal's p."}, "notes": ["Our DFT code projects the states on free atoms' orbitals, made orthogonal by Löwdin's method, and our own script averages over energy, so counts and shares are approximate.", "A shell's centre is the mean energy of the middle 80% of its filled states, over all its element's atoms, and its marks are the means around their 10% and 90% points. Its count includes its share of the bonds, so a formally empty shell has one too.", "Energies are from the Fermi level, and states are counted down to −12 eV, or −17 for Th 6d and C 2p. A shell may have gaps between its marks, so its centre is a mean and needn't be a level. Weight in a distant band can pull a mark far out, and the centre too.", "Densities of states are of both spins, and are converged to about 5%, except beside narrow peaks and in dips. Those at the Fermi level are averaged over about 0.1 eV, so beside a steep edge they take in its tail.", "The rest of the states lies in shells that aren't named, such as most elements' outer s, or in no orbital, as between the atoms. Most metals' empty p shells aren't projected on, so their neighbours' counts and shares take in part of that weight.", "The d shell of Th is wide enough to take in part of the neighbours' states, so its weight in the filled states and at the Fermi level can be too high.", "The f shell of Th is empty in the free atom, so its count is mixed in from other states, and its weight in the filled states and at the Fermi level depends much on the projection.", "These states are calculated without spin–orbit coupling, which would split Th 5f and Th 6d.", "The remaining notes are on the crystal's structure and ground state.", "r²SCAN puts the magnetic metals Cr, Fe and Co too low in energy beside many of their compounds, so one that has been made can seem unstable, most of all where that element is among its competing phases."], "values": {"filled_shells": {"Th 6d": {"electrons_per_atom": 2.7, "centre_eV": -2.25, "lower_mark_eV": null, "upper_mark_eV": -0.6}, "Th 5f": {"electrons_per_atom": 0.5, "centre_eV": -1.57, "lower_mark_eV": -4.1, "upper_mark_eV": -0.4}, "Co 3d": {"electrons_per_atom": 7.9, "centre_eV": -1.56, "lower_mark_eV": -2.7, "upper_mark_eV": -0.7}, "C 2p": {"electrons_per_atom": 3.1, "centre_eV": -1.89, "lower_mark_eV": -3.3, "upper_mark_eV": -0.8}}, "states_at_the_fermi_level_per_eV_per_atom": 0.58, "mean_states_per_eV_per_atom_in_ranges_from_the_fermi_level": {"−1.5 to 0 eV": 1.29, "−0.3 to 0 eV": 0.7, "0 to 0.3 eV": 0.48, "0 to 1.5 eV": 0.71}, "shares_at_the_fermi_level_percent": {"Th 6d": 43, "Co 3d": 29, "Th 5f": 12, "C 2p": 5, "the rest": 11}, "states_at_the_fermi_level_per_eV_per_atom_of_its_element": {"Th 6d": 0.49, "Th 5f": 0.14, "Co 3d": 0.66, "C 2p": 0.12}}, "structure": {"cell": {"a": 3.776, "b": 21.961, "c": 3.813}, "sites": [["Th", "4c", 0, 0.0713, 0.25], ["Th", "4c", 0, 0.3084, 0.25], ["Co", "4c", 0, 0.4575, 0.25], ["C", "4c", 0, 0.1903, 0.25]], "relaxed_in": "r²SCAN", "starting_structure": "a calculated one from the Alexandria database"}, "ground_state": {"method": "r²SCAN", "program": "our DFT code", "energy_above_hull_meV_per_atom": 9, "magnetic_order": "none"}, "notes_on_the_results": {"notes": ["Part of Th 6d lies far down, among the s bands, which pull its lower mark down to −5.8 eV, so that isn't given as a value.", "Within 1.5 eV of the Fermi level the density of states, per eV and atom and averaged over about 0.1 eV, is highest (2.02) at −1.45 eV. It stays above half of that from −2.68 to −0.63 eV, which reaches beyond those 1.5 eV. Within 1.5 eV of the Fermi level it is lowest (0.33) at −0.35 eV."]}, "run_times": {"this_property": ["Our DFT code, r²SCAN single point with density of states (8 atoms, 900 k-points, 5,508-point k-mesh for the density of states): 69 s on 16 vCPUs (Intel Xeon)."]}}